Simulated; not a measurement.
{"formula": "NaPb2RhO6", "space_group": "R3", "property": "plasma frequency and Fermi velocity", "method": {"name": "r²SCAN", "program": "The DFT code and BoltzTraP2 26.3.1", "known_error": "In our tests on 28 metals, its plasma frequencies missed the measured ones by 13% in the median and were mostly too high, most of all in the magnets Fe and FeSn, at 1.7 and 2.6 times the measured."}, "notes": ["BoltzTraP2 interpolated the bands from 294 irreducible k-points. The sums over the Fermi surface are at 300 K, without spin–orbit coupling. The plasma frequency is Drude's, unscreened. All electrons are taken to have one mean free path λ, which isn't calculated. Correlations that make electrons heavier are left out."], "caution": "Some of these results are doubtful; see the notes after them.", "structure": {"cell": {"a": 5.547, "c": 14.693}, "sites": [["Na", "3a", 0, 0, 0], ["Pb", "3a", 0, 0, 0.214], ["Pb", "3a", 0, 0, 0.7275], ["Rh", "3a", 0, 0, 0.5188], ["O", "9b", 0.0412, 0.3383, 0.1141], ["O", "9b", 0.0594, 0.6699, 0.2704]], "relaxed_in": "r²SCAN", "starting_structure": "a calculated one from the Alexandria database"}, "values": {"plasma_frequency_eV": 1.23, "rms_fermi_velocity_1e5_m_per_s": 1.72, "resistivity_times_mean_free_path_1e-16_ohm_m2": 78.5, "lowest_plasma_frequency_eV": 1.22, "highest_plasma_frequency_eV": 1.27, "resistivity_times_mean_free_path_along_best_axis_1e-16_ohm_m2": 75.5, "resistivity_times_mean_free_path_along_worst_axis_1e-16_ohm_m2": 80.1}, "ground_state": {"method": "r²SCAN", "program": "dft", "energy_above_hull_meV_per_atom": 55, "magnetic_order": "none"}, "notes_on_the_results": {"notes": ["The plasma frequency is 1.22 eV in the ab plane and 1.27 along c, with a root mean square of 1.23. On their own k-mesh, these sums have 0.26 states per eV and atom at the Fermi level.", "The resistivity times λ is 80.1 × 10⁻¹⁶ Ω m² in the ab plane and 75.5 along c, with a harmonic mean of 78.5.", "In this method it has few carriers, whose number rests on a slight overlap of the bands, so these figures are only rough."]}, "run_times": {"this_property": ["r²SCAN single point with band energies, 3 runs (10 atoms, 7×7×7 k-mesh): from 16 s (bands at 125 k-points) to 23 s (bands at 320 k-points) on 16 vCPUs (Intel Xeon), summing to 57 s.", "BoltzTraP2, band interpolation and Boltzmann transport, 2 runs (10 atoms, 3 bands): 4 s (125 irreducible k-points) and 4 s (294 irreducible k-points) on 4 vCPUs (AMD EPYC).", "Together these used 16 vCPU-minutes."]}}